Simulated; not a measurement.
{"formula": "Fe2NiRh9", "space_group": "P4/mmm", "property": "magnetic ground state among collinear orders", "method": {"name": "r²SCAN", "program": "dft", "known_error": "On metals of V to Ni other than oxides and halides in our tests, it told rightly whether a magnet has a net moment or is an antiferromagnet in 82 of 96, made strong magnets' net moments 14% too large on average, and gave moments to 13 of 22 that have no magnetic order. Its competing phases and elements may have used any of our builds. Put on one zero, their energies agreed within 0.13 meV per atom in nine of ten, but about one magnetic run in fifty ended in another state."}, "notes": ["The moments are spins alone, and a site's is that within a sphere whose radius is about 0.4 of its atom's shortest bond.", "A label such as Rh1 counts that element's sites, in the structure's order.", "r²SCAN puts the magnetic metals Cr, Fe and Co too low in energy beside many of their compounds, so one that has been made can seem unstable, most of all where that element is among its competing phases.", "Plain r²SCAN's moments in the antiferromagnetic metals that we tested were about right where the measured ones are large, but 1 to 2 μB too high where those are about 2 μB or less. Plain r²SCAN also gives moments, small or large, to many metals that have no magnetic order."], "caution": "Some of these results are doubtful; see the notes after them.", "values": {"magnetic_order": "antiferromagnetic", "kind_of_order_is_decided_in_this_method": false, "net_moment_μB_per_formula_unit": 0.0, "site_moments_μB": {"Fe": [3.36, -3.36], "Ni": [1.01, -1.01], "Rh1": [0.45, -0.45], "Rh3": [0.37, -0.37], "Rh4": [0.48, -0.48]}, "list_of_orders": [{"order": "parallel spins", "energy_meV_per_magnetic_atom": 0}, {"order": "the ground state's order (spins opposed in 1/5 of the Fe–Fe pairs at 3.77 Å, half at 5.33 Å and none at 7.55 Å)", "energy_meV_per_magnetic_atom": 2.2}, {"order": "spins opposed in 1/5 of the Fe–Fe pairs at 3.77 Å, 3/8 at 5.33 Å and none at 7.55 Å", "energy_meV_per_magnetic_atom": 17.0}, {"order": "spins opposed in 1/5 of the Fe–Fe pairs at 3.77 Å, half at 5.33 Å and all at 7.55 Å", "energy_meV_per_magnetic_atom": 17.9}, {"order": "spins opposed in all of the Fe–Fe pairs at 3.77 Å, none at 5.33 Å and all at 7.55 Å", "energy_meV_per_magnetic_atom": 148}]}, "structure": {"cell": {"a": 3.767, "c": 11.298}, "sites": [["Fe", "2g", 0, 0, 0.3333], ["Ni", "1a", 0, 0, 0], ["Rh", "1c", 0.5, 0.5, 0], ["Rh", "2e", 0, 0.5, 0.5], ["Rh", "2h", 0.5, 0.5, 0.3329], ["Rh", "4i", 0, 0.5, 0.1646]], "relaxed_in": "r²SCAN", "starting_structure": "a calculated one from the Alexandria database"}, "ground_state": {"method": "r²SCAN", "program": "dft", "energy_above_hull_meV_per_atom": 30}, "notes_on_the_results": {"notes": ["By their coarse meshes of k-points, the list's energies can be several meV off.", "The magnetic order is undecided, since the lowest states are too close to rank with confidence. One of them has a net moment of 11.4 μB per formula unit, and the values are for another. Spins are opposed in 1/5 of the Fe–Fe pairs at 3.77 Å and in none of the Ni–Ni pairs at 3.77 Å. The spins form (001) layers 3.8 Å apart, three up and three down.", "This is the lowest state found from 15 collinear starts. The list's distances and energies, per Fe or Ni atom, are from rougher runs with fewer k-points, on the structure relaxed from parallel spins. With the two compared states relaxed and with the full k-points, this state lies 2.1 meV per Fe or Ni atom below parallel spins. The list leaves out further states, from +30 up."]}}